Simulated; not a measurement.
{"formula": "Sc2MgPt", "space_group": "P4/mmm", "property": "electric field gradients and quadrupole couplings", "method": {"name": "r²SCAN", "program": "dft", "known_error": "These runs use's own PAW data, which differ from the ground state's."}, "notes": ["The gradients are for atoms at rest. Vzz is the tensor's principal value of largest size. A coupling is the size of eQVzz/h, for the isotope's tabulated quadrupole moment Q (Stone, IAEA, INDC(NDS)-0833, 2021).", "Spin–orbit coupling is left out, which can move the gradients at and beside Pt. In our tests it moved some heavy elements' by next to nothing, and Bi's in Bi₂Se₃ by over half.", "We haven't compared a gradient at Pt with measurement, so the known error doesn't cover it."], "caution": "Some of these results are doubtful; see the notes after them.", "structure": {"cell": {"a": 3.404, "c": 6.973}, "sites": [["Sc", "2g", 0, 0, 0.2817], ["Mg", "1c", 0.5, 0.5, 0], ["Pt", "1d", 0.5, 0.5, 0.5]], "relaxed_in": "r²SCAN", "starting_structure": "a calculated one from the Alexandria database"}, "values": {"sites": {"Sc": {"Vzz_1e21_V_per_m2": 1.04, "asymmetry": 0.0, "isotope": "45Sc", "quadrupole_coupling_size_MHz": 5.54, "highest_NQR_line_MHz": 1.19}, "Mg": {"Vzz_1e21_V_per_m2": 0.91, "asymmetry": 0.0, "isotope": "25Mg", "quadrupole_coupling_size_MHz": 4.38, "highest_NQR_line_MHz": 1.31}, "Pt": {"Vzz_1e21_V_per_m2": -13.3, "asymmetry": 0.0, "Vzz_axis": "along c"}}}, "ground_state": {"method": "r²SCAN", "program": "dft", "energy_above_hull_meV_per_atom": 79, "magnetic_order": "none"}, "notes_on_the_results": {"notes": ["By Löwdin's projections in the DFT code, Pt's d orbitals hold 9.05 electrons, and dxy + dx²−y² − (dxz + dyz)/2 − dz² is +0.01, with z along the axis of Vzz. These counts move charge from anions to cations, so they compare only between sites with like neighbours, and to about 0.03 electron. A positive imbalance makes Vzz more positive, but uneven p orbitals, which aren't counted, often outweigh it.", "The gradient at Pt is what is left of large parts that cancel.", "At Sc and Mg, a coarser mesh of k-points may change the gradient by up to a quarter, or by 0.04 × 10²¹ V/m² where it is small."]}, "run_times": {"this_property": ["r²SCAN single point with electric field gradients (4 atoms, 12,500 k-points): 65 s on 4 vCPUs (Intel Xeon).", "r²SCAN single point with electric field gradients on a coarser k-mesh as a check (4 atoms, 4,624 k-points): 21 s on 4 vCPUs (Intel Xeon).", "r²SCAN single point (4 atoms, 2,700 k-points): 15 s on 4 vCPUs (AMD EPYC).", "Together these used 6.7 vCPU-minutes."]}}